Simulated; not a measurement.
{"formula": "Mn2Os(CN)6", "space_group": "P-31m", "property": "band gap", "method": {"name": "HSE06, without phonons or spin–orbit coupling, but for the values that name the coupling", "program": "dft", "known_error": "In our tests on 44 magnetic insulators of 3d metals, HSE06 missed the measured gap, mostly an edge of absorption, by 0.7 eV on average, and was usually too wide."}, "notes": ["Whether the gap is direct is judged in the zone of the magnetic cell, which is twice as large as the crystal's primitive cell and folds its bands.", "Excitations within a partly filled d shell can absorb light far below this gap.", "That is with the moments along c, and is only an estimate, since a magnet's band edges may be other states in the two methods.", "The remaining notes are on the crystal's structure and ground state.", "r²SCAN can choose the wrong magnetic order, or give one to a crystal that really has none."], "structure": {"cell": {"a": 6.053, "c": 6.707}, "sites": [["Mn", "2c", "1/3", "2/3", 0], ["Os", "1b", 0, 0, 0.5], ["C", "6k", 0.2582, 0, 0.313], ["N", "6k", 0.3916, 0, 0.1856]], "relaxed_in": "r²SCAN", "starting_structure": "a calculated one from the Open Quantum Materials Database"}, "values": {"band_gap_eV": 4.23, "gap_type": "indirect", "least_direct_gap_eV": 4.33, "band_gap_with_spin_orbit_eV": 4.14}, "ground_state": {"method": "r²SCAN", "program": "dft", "energy_above_hull_meV_per_atom": 130, "band_gap_eV": 2.93, "band_gap_with_spin_orbit_eV": 2.83, "magnetic_order": "antiferromagnetic"}, "notes_on_the_results": {"notes": ["The gap with spin–orbit coupling is HSE06's, less the 0.09 eV that the coupling takes from the gap in r²SCAN on this structure."]}, "run_times": {"this_property": ["HSE06 single point with band energies (30 atoms, 32 k-points, bands at 2 k-points, spin-polarised): 98 s on 16 vCPUs (AMD EPYC)."]}}